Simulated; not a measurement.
{"conductor": "Ag (fcc)", "space_group": "Fm-3m (225)", "shape": "a free-standing (100) film", "atoms_in_the_bare_cut's_repeat": "Ag15", "nominal_thickness_nm_at_r²SCAN's_lattice": 3.08, "series": ["The (100) films of Ag (fcc)", "Conductors' bare films of about 3 nm in thickness"], "about": "The ballistic conductance counts the channels that are open along the current, with the atoms at rest. It's the most that this perfect periodic structure could pass, with ideal contacts, and isn't a resistivity: a real line conducts far less once it's longer than a mean free path, and roughness can scatter its surface's states most.", "method": "Plane-wave PAW DFT in VASP, in r²SCAN, PBEsol, RPBE and PBEsol+SOC, at 450 eV, with the datasets Ag, about 15 Å of vacuum and no dipole correction. The structure is r²SCAN's, and in PBEsol and RPBE it's scaled evenly to that method's own bulk volume, without being relaxed again. PBEsol+SOC adds spin–orbit coupling to PBEsol's converged potential, without further self-consistency. The self-consistent run, which gives the work function, has a Gaussian smearing of 0.06 eV, and k-points that span 96 Å or more. In its fixed potential we took the bands and their slopes at 136 k-points in r²SCAN. Our own script then continued each level linearly across its cell of that mesh, found the chemical potential at 300 K, and averaged the number of open channels over the electrons' energies. The bulk's values are calculated likewise, along the same direction. The nominal thickness is that of a layer that holds the conductor's atoms at the bulk's mean volume for an atom. The excess energy is at 0 K, over as much of the bulk crystal as its atoms make. 1 fΩ m² is 10⁻¹⁵ Ω m², and one quantum is 77.5 µS.", "structure_found_by": "It's a flat cut through the crystal. It keeps r²SCAN's bulk lattice along its plane, in the shortest repeat. PBEsol relaxed all its atoms, both as cut and from a shaken start with no symmetry. The shaken one ended no lower, to within 6 meV, so r²SCAN then relaxed the other. Longer repeats and other packings weren't searched, so it needn't be the lowest form, and a real film might reconstruct or break up. r²SCAN's relaxation has 0.1 eV of smearing, and k-points that span 40 Å or more. With those it also tried a start with parallel moments and one with mixed signs. No moment of 0.1 μB stayed that lowers the cell by 3 meV, so the final runs start with no spin.", "tests": "Our sums gave free electrons' exact conductance within 1% in one, two and three dimensions, but they can miscount at a node or a small gap, usually upwards, unless the mesh there is very fine. Several metals' bulk conductances are within about 1% of those that a second code, our DFT code, gave by another method, and CoSi's and CuAl2's within 3%. A finer mesh moved most tested bulks' by at most about 1%. In seven films, of Cu, Ru, Mo, NiAl, MoP, CoSi and NbAs, a cutoff of 600 eV, 5 Å more vacuum, denser k-points or a finer mesh for the bands moved r²SCAN's conductance by at most 1.1%, its excess energy by 0.4% and its work function by 0.03 eV (0.7%). ", "lab_check": "The conductance hasn't been checked against measurements. The work functions missed our check, on 24 clean faces of ten elements, in films of 1.5 nm or more, against Derry, Kern and Worth's recommended values (as arXiv:1902.07811 quotes them). On average r²SCAN's were 0.28 eV (5.9%) off, PBEsol's 0.20 eV (4.2%) and RPBE's 0.41 eV (8.7%), mostly too low, where our mark was 5%. Their changes between faces were 38 to 43% off, against a mark of 35%, though about 89% had the right sign.", "results": {"r²SCAN": {"ballistic_conductance_along": {"[011]": {"in_quanta_of_2e2_over_h_per_nm_of_width": 35.2, "per_area_of_the_cross_section_per_fOhm_m2": 0.887, "the_bulk's_per_fOhm_m2": 0.907, "over_the_bulk's": 0.978, "quanta_with_the_chemical_potential_shifted_by_eV": {"-0.2": 34.3, "-0.1": 34.8, "+0.1": 34.6, "+0.2": 34.9}, "conductivity_over_the_bulk's_if_all_states_had_one_lifetime": 0.917}, "[001]": {"in_quanta_of_2e2_over_h_per_nm_of_width": 32.7, "per_area_of_the_cross_section_per_fOhm_m2": 0.823, "the_bulk's_per_fOhm_m2": 0.856, "over_the_bulk's": 0.961, "quanta_with_the_chemical_potential_shifted_by_eV": {"-0.2": 32.1, "-0.1": 32.4, "+0.1": 32.0, "+0.2": 32.5}, "conductivity_over_the_bulk's_if_all_states_had_one_lifetime": 0.917}}, "density_of_states_at_the_chemical_potential_per_eV_and_atom_of_the_conductor": 0.272, "the_bulk's_density_of_states": 0.258, "work_function_eV": 4.2, "excess_energy_eV_per_atom": 0.07, "excess_energy_per_nominal_surface_J_m2": 1.0}, "PBEsol": {"lengths_scaled_by": 0.9872, "ballistic_conductance_along": {"[011]": {"in_quanta_of_2e2_over_h_per_nm_of_width": 35.5, "per_area_of_the_cross_section_per_fOhm_m2": 0.905, "the_bulk's_per_fOhm_m2": 0.925, "over_the_bulk's": 0.978, "quanta_with_the_chemical_potential_shifted_by_eV": {"-0.2": 34.9, "-0.1": 35.4, "+0.1": 35.9, "+0.2": 36.3}, "conductivity_over_the_bulk's_if_all_states_had_one_lifetime": 0.94}, "[001]": {"in_quanta_of_2e2_over_h_per_nm_of_width": 33.0, "per_area_of_the_cross_section_per_fOhm_m2": 0.841, "the_bulk's_per_fOhm_m2": 0.87, "over_the_bulk's": 0.966, "quanta_with_the_chemical_potential_shifted_by_eV": {"-0.2": 32.4, "-0.1": 32.8, "+0.1": 33.6, "+0.2": 33.9}, "conductivity_over_the_bulk's_if_all_states_had_one_lifetime": 0.94}}, "density_of_states_at_the_chemical_potential_per_eV_and_atom_of_the_conductor": 0.265, "the_bulk's_density_of_states": 0.262, "work_function_eV": 4.38, "excess_energy_eV_per_atom": 0.075, "excess_energy_per_nominal_surface_J_m2": 1.1}, "RPBE": {"lengths_scaled_by": 1.0253, "ballistic_conductance_along": {"[011]": {"in_quanta_of_2e2_over_h_per_nm_of_width": 33.9, "per_area_of_the_cross_section_per_fOhm_m2": 0.832, "the_bulk's_per_fOhm_m2": 0.867, "over_the_bulk's": 0.96, "quanta_with_the_chemical_potential_shifted_by_eV": {"-0.2": 33.9, "-0.1": 34.0, "+0.1": 33.9, "+0.2": 34.4}, "conductivity_over_the_bulk's_if_all_states_had_one_lifetime": 0.916}, "[001]": {"in_quanta_of_2e2_over_h_per_nm_of_width": 31.8, "per_area_of_the_cross_section_per_fOhm_m2": 0.779, "the_bulk's_per_fOhm_m2": 0.822, "over_the_bulk's": 0.948, "quanta_with_the_chemical_potential_shifted_by_eV": {"-0.2": 32.3, "-0.1": 32.2, "+0.1": 31.5, "+0.2": 32.1}, "conductivity_over_the_bulk's_if_all_states_had_one_lifetime": 0.916}}, "density_of_states_at_the_chemical_potential_per_eV_and_atom_of_the_conductor": 0.282, "the_bulk's_density_of_states": 0.284, "work_function_eV": 4.02, "excess_energy_eV_per_atom": 0.045, "excess_energy_per_nominal_surface_J_m2": 0.61}, "PBEsol+SOC": {"lengths_scaled_by": 0.9872, "ballistic_conductance_along": {"[011]": {"in_quanta_of_2e2_over_h_per_nm_of_width": 35.4, "per_area_of_the_cross_section_per_fOhm_m2": 0.903, "the_bulk's_per_fOhm_m2": 0.925, "over_the_bulk's": 0.977, "quanta_with_the_chemical_potential_shifted_by_eV": {"-0.2": 34.9, "-0.1": 35.3, "+0.1": 35.9, "+0.2": 36.4}, "conductivity_over_the_bulk's_if_all_states_had_one_lifetime": 0.94}, "[001]": {"in_quanta_of_2e2_over_h_per_nm_of_width": 33.0, "per_area_of_the_cross_section_per_fOhm_m2": 0.84, "the_bulk's_per_fOhm_m2": 0.87, "over_the_bulk's": 0.966, "quanta_with_the_chemical_potential_shifted_by_eV": {"-0.2": 32.4, "-0.1": 32.6, "+0.1": 33.6, "+0.2": 33.9}, "conductivity_over_the_bulk's_if_all_states_had_one_lifetime": 0.94}}, "density_of_states_at_the_chemical_potential_per_eV_and_atom_of_the_conductor": 0.266, "the_bulk's_density_of_states": 0.263}}, "agreement_on_the_conductance_per_area": {"[011]": {"range_across_methods_as_percent_of_their_mean": 8, "it_is": "within 3% of the bulk's in at least one method"}, "[001]": {"range_across_methods_as_percent_of_their_mean": 8, "it_is": "below the bulk's in every method"}}, "inside_the_film": {"about": "In r²SCAN. The shares of the conductance along [011] weigh each state by its projections on the atoms' spheres, which favour d orbitals.", "layers": 15, "spacings_of_the_top_layers_in_the_bulk_and_here_A": [[2.053, 2.009], [2.053, 2.057], [2.053, 2.057]], "percent_of_the_conductance_by_layer_from_the_top": [["Ag", 5.9], ["Ag", 6.3], ["Ag", 6.9], ["Ag", 6.8], ["Ag", 6.9], ["Ag", 6.9], ["Ag", 6.9], ["Ag", 6.9], ["Ag", 6.9], ["Ag", 6.9], ["Ag", 6.9], ["Ag", 6.8], ["Ag", 6.9], ["Ag", 6.3], ["Ag", 5.9]], "surface_states": {"about": "States with over three quarters of their weight within 5 Å of the outermost atoms. We haven't tested which of them are topological.", "percent_of_the_conductance": 0, "percent_of_the_atoms_that_lie_there": 40}}, "structure_in_r²SCAN": {"repeat_A": [[2.9027, 0.0, 0.0], [0.0, 2.9027, 0.0]], "currents'_directions": {"[011]": [1.0, 0.0, 0.0], "[001]": [0.707, 0.707, 0.0]}, "atoms_A": [["Ag", 0.0, 0.0, 7.52], ["Ag", 1.451, 1.451, 9.529], ["Ag", 0.0, 0.0, 11.586], ["Ag", 1.451, 1.451, 13.643], ["Ag", 0.0, 0.0, 15.697], ["Ag", 1.451, 1.451, 17.75], ["Ag", 0.0, 0.0, 19.8], ["Ag", 1.451, 1.451, 21.85], ["Ag", 0.0, 0.0, 23.9], ["Ag", 1.451, 1.451, 25.95], ["Ag", 0.0, 0.0, 28.003], ["Ag", 1.451, 1.451, 30.057], ["Ag", 0.0, 0.0, 32.114], ["Ag", 1.451, 1.451, 34.171], ["Ag", 0.0, 0.0, 36.18]]}, "run_times": ["r²SCAN relaxation of a bulk crystal, in VASP (1 atoms): 16 s on 16 vCPUs (Intel Xeon).", "r²SCAN bands of a bulk crystal, in VASP (1 atoms): 154 s on 16 vCPUs (AMD EPYC).", "PBEsol relaxation of a bulk crystal, in VASP, 2 runs (1 atoms): 5 to 8 s each on 16 vCPUs (Intel Xeon).", "PBEsol bands of a bulk crystal, in VASP (1 atoms): 69 s on 16 vCPUs (AMD EPYC).", "RPBE relaxation of a bulk crystal, in VASP, 2 runs (1 atoms): 6 to 12 s each on 16 vCPUs (Intel Xeon).", "RPBE bands of a bulk crystal, in VASP (1 atoms): 113 s on 16 vCPUs (Intel Xeon).", "PBEsol bands with spin–orbit coupling of a bulk crystal, in VASP (1 atoms): 325 s on 16 vCPUs (Intel Xeon).", "PBEsol relaxation of a film, in VASP, 2 runs (15 atoms): 718 to 2,224 s each on 16 vCPUs (AMD EPYC).", "r²SCAN relaxation of a film, in VASP (15 atoms): 2,903 s on 16 vCPUs (AMD EPYC).", "r²SCAN single point of a film, in VASP, 2 runs (15 atoms): 625 to 785 s each on 16 vCPUs (Intel Xeon).", "r²SCAN bands of a film, in VASP (15 atoms): 2,728 s on 16 vCPUs (AMD EPYC).", "r²SCAN single point of a bulk crystal, in VASP (1 atoms): 230 s on 16 vCPUs (AMD EPYC).", "PBEsol bands of a film, in VASP (15 atoms): 1,112 s on 16 vCPUs (Intel Xeon).", "PBEsol single point of a bulk crystal, in VASP (1 atoms): 43 s on 16 vCPUs (AMD EPYC).", "RPBE bands of a film, in VASP (15 atoms): 1,668 s on 16 vCPUs (AMD EPYC).", "RPBE single point of a bulk crystal, in VASP (1 atoms): 99 s on 16 vCPUs (AMD EPYC).", "PBEsol bands with spin–orbit coupling of a film, in VASP (15 atoms): 2,515 s on 16 vCPUs (Intel Xeon)."]}